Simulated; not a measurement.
{"formula": "Hf2ZrNbN", "space_group": "P4/mmm", "property": "orbital make-up of the electronic states", "method": {"name": "r²SCAN, with Löwdin's projections of the states", "program": "our DFT code", "known_error": "In our tests on 61 crystals, our DFT code and VASP agreed within 0.05 eV on a centre and 1 point on a share nine times in ten, but another choice of orbitals often changes a share by 10 to 60% of itself, and typically moves a centre by 0.1 eV, or by 0.3 for an early metal's d and 0.7 for a metal's p."}, "notes": ["Our DFT code projects the states on free atoms' orbitals, made orthogonal by Löwdin's method, and our own script averages over energy, so counts and shares are approximate.", "A shell's centre is the mean energy of the middle 80% of its filled states, over all its element's atoms, and its marks are the means around their 10% and 90% points. Its count includes its share of the bonds, so a formally empty shell has one too.", "What a shell has below the lowest energy that is counted, as in the 2s bands of N, O and F, is left out, so its count can be short.", "Energies are from the Fermi level, and states are counted down to −12 eV. A shell may have gaps between its marks, so its centre is a mean and needn't be a level. Weight in a distant band can pull a mark far out, and the centre too.", "Densities of states are of both spins, and are converged to about 5%, except beside narrow peaks and in dips. Those at the Fermi level are averaged over about 0.1 eV, so beside a steep edge they take in its tail.", "The rest of the states lies in shells that aren't named, such as most elements' outer s, or in no orbital, as between the atoms. Most metals' empty p shells aren't projected on, so their neighbours' counts and shares take in part of that weight.", "These states are calculated without spin–orbit coupling, which would split Hf 5d."], "structure": {"cell": {"a": 4.425, "c": 4.541}, "sites": [["Hf", "2e", 0, 0.5, 0.5], ["Zr", "1a", 0, 0, 0], ["Nb", "1c", 0.5, 0.5, 0], ["N", "1b", 0, 0, 0.5]], "relaxed_in": "r²SCAN", "starting_structure": "a calculated one from the Alexandria database"}, "values": {"filled_shells": {"Hf 5d": {"electrons_per_atom": 2.8, "centre_eV": -2.07, "lower_mark_eV": -5.2, "upper_mark_eV": -0.5}, "Zr 4d": {"electrons_per_atom": 2.9, "centre_eV": -1.92, "lower_mark_eV": -5.1, "upper_mark_eV": -0.5}, "Nb 4d": {"electrons_per_atom": 4.3, "centre_eV": -1.29, "lower_mark_eV": -2.6, "upper_mark_eV": -0.4}, "N 2p": {"electrons_per_atom": 4.1, "centre_eV": -4.97, "lower_mark_eV": -6.4, "upper_mark_eV": -3.0}}, "states_at_the_fermi_level_per_eV_per_atom": 0.54, "mean_states_per_eV_per_atom_in_ranges_from_the_fermi_level": {"−1.5 to 0 eV": 0.94, "−0.3 to 0 eV": 0.62, "0 to 0.3 eV": 0.51, "0 to 1.5 eV": 0.73}, "shares_at_the_fermi_level_percent": {"Hf 5d": 33, "Nb 4d": 32, "Zr 4d": 18, "N 2p": 1, "the rest": 17}, "states_at_the_fermi_level_per_eV_per_atom_of_its_element": {"Hf 5d": 0.44, "Zr 4d": 0.47, "Nb 4d": 0.85, "N 2p": 0.026}}, "ground_state": {"method": "r²SCAN", "program": "our DFT code", "energy_above_hull_meV_per_atom": 72, "magnetic_order": "none"}, "notes_on_the_results": {"notes": ["Within 1.5 eV of the Fermi level the density of states, per eV and atom and averaged over about 0.1 eV, is highest (1.22) at −0.85 eV. It stays above half of that from −2.23 to −0.12 eV, which reaches beyond those 1.5 eV. Within 1.5 eV of the Fermi level it is lowest (0.45) at +0.40 eV."]}, "run_times": {"this_property": ["Our DFT code, r²SCAN single point with density of states (5 atoms, 8×8×8 k-mesh, 15×15×15 k-mesh for the density of states): 28 s on 4 vCPUs (AMD EPYC)."]}}